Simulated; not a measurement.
{"formula": "VMo4Rh5", "space_group": "Pmmm", "property": "orbital make-up of the electronic states", "method": {"name": "r²SCAN, with Löwdin's projections of the states", "program": "our DFT code", "known_error": "In our tests on 61 crystals, our DFT code and VASP agreed within 0.05 eV on a centre and 1 point on a share nine times in ten, but another choice of orbitals often changes a share by 10 to 60% of itself, and typically moves a centre by 0.1 eV, or by 0.3 for an early metal's d and 0.7 for a metal's p."}, "notes": ["Our DFT code projects the states on free atoms' orbitals, made orthogonal by Löwdin's method, and our own script averages over energy, so counts and shares are approximate.", "A shell's centre is the mean energy of the middle 80% of its filled states, over all its element's atoms, and its marks are the means around their 10% and 90% points. Its count includes its share of the bonds, so a formally empty shell has one too.", "Energies are from the Fermi level, and states are counted down to −12 eV, or −17 for V 3d and Mo 4d. A shell may have gaps between its marks, so its centre is a mean and needn't be a level. Weight in a distant band can pull a mark far out, and the centre too.", "Densities of states are of both spins, and are converged to about 5%, except beside narrow peaks and in dips. Those at the Fermi level are averaged over about 0.1 eV, so beside a steep edge they take in its tail.", "The rest of the states lies in shells that aren't named, such as most elements' outer s, or in no orbital, as between the atoms. Most metals' empty p shells aren't projected on, so their neighbours' counts and shares take in part of that weight."], "values": {"filled_shells": {"V 3d": {"electrons_per_atom": 3.8, "centre_eV": -1.8, "lower_mark_eV": -4.5, "upper_mark_eV": -0.3}, "Mo 4d": {"electrons_per_atom": 5.1, "centre_eV": -2.81, "lower_mark_eV": -5.3, "upper_mark_eV": -0.6}, "Rh 4d": {"electrons_per_atom": 8.2, "centre_eV": -3.2, "lower_mark_eV": -5.2, "upper_mark_eV": -1.1}}, "states_at_the_fermi_level_per_eV_per_atom": 0.61, "mean_states_per_eV_per_atom_in_ranges_from_the_fermi_level": {"−1.5 to 0 eV": 1.05, "−0.3 to 0 eV": 0.69, "0 to 0.3 eV": 0.56, "0 to 1.5 eV": 0.92}, "shares_at_the_fermi_level_percent": {"Mo 4d": 41, "Rh 4d": 29, "V 3d": 20, "the rest": 10}, "states_at_the_fermi_level_per_eV_per_atom_of_its_element": {"V 3d": 1.2, "Mo 4d": 0.63, "Rh 4d": 0.36}}, "structure": {"cell": {"a": 2.724, "b": 3.858, "c": 13.591}, "sites": [["V", "1a", 0, 0, 0], ["Mo", "2q", 0, 0, 0.1972], ["Mo", "2q", 0, 0, 0.3982], ["Rh", "1h", 0.5, 0.5, 0.5], ["Rh", "2t", 0.5, 0.5, 0.0977], ["Rh", "2t", 0.5, 0.5, 0.2992]], "relaxed_in": "r²SCAN", "starting_structure": "a calculated one from the Alexandria database"}, "ground_state": {"method": "r²SCAN", "program": "our DFT code", "energy_above_hull_meV_per_atom": 24, "magnetic_order": "none"}, "notes_on_the_results": {"notes": ["Within 1.5 eV of the Fermi level the density of states, per eV and atom and averaged over about 0.1 eV, is highest (1.33) at the lower end of that range. Within 1.5 eV of the Fermi level it is lowest (0.50) at +0.40 eV."]}, "run_times": {"this_property": ["Our DFT code, r²SCAN single point with density of states (10 atoms, 351 k-points, 2,040-point k-mesh for the density of states): 22 s on 16 vCPUs (AMD EPYC)."]}}